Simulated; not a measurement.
{"formula": "TiTaRhAu", "space_group": "P4mm", "property": "relaxed structure and formation energy", "method": {"name": "r²SCAN", "program": "our DFT code", "known_error": "On alloys and other crystals with few anions or none in our tests, it missed measured formation enthalpies by 0.05 eV per atom and volumes by 1.5% on average. Its competing phases and elements may have used any of our builds. Put on one zero, their energies agreed within 0.13 meV per atom in nine of ten, but about one magnetic run in fifty ended in another state."}, "notes": ["A learned potential took the relaxation's first steps, and DFT finished it. No distortion of lower symmetry was looked for, except any that an order of spins or orbitals brings, so the crystal may be unstable against one.", "The values with spin–orbit coupling rest on a further run, with no atom moved. All the others leave it out. In our tests on six compounds, our DFT code and VASP differed by 0.01 eV per atom on average in the coupling's effect on the formation energy.", "The hull is built from a list of measured and predicted phases of these elements, in the same method. Most of those were relaxed by a learned potential and then loosely by DFT, which in a few left the potential's cell as it was.", "In our tests the cohesive energies of 22 transition metals missed by 0.4 eV per atom on average, and a compound carries its elements' errors in proportion.", "The states at the Fermi level are averaged over about 0.1 eV.", "Our list of phases has no other structure of this formula, so none was compared."], "structure": {"cell": {"a": 3.242, "c": 6.207}, "sites": [["Ti", "1a", 0, 0, 0], ["Ta", "1b", 0.5, 0.5, 0.2804], ["Rh", "1a", 0, 0, 0.4894], ["Au", "1b", 0.5, 0.5, 0.7695]], "relaxed_in": "r²SCAN", "before_relaxation": {"source": "a calculated one from the Alexandria database", "space_group": "P4mm", "cell": {"a": 3.274, "c": 6.216}, "sites": [["Ti", "1a", 0, 0, 0], ["Ta", "1b", 0.5, 0.5, 0.2777], ["Rh", "1a", 0, 0, 0.4864], ["Au", "1b", 0.5, 0.5, 0.769]]}}, "values": {"formation_energy_eV_per_atom": -0.477, "energy_above_hull_meV_per_atom": 73, "cohesive_energy_eV_per_atom": 5.85, "band_gap_eV": 0.0, "states_at_fermi_level_per_eV_per_atom": 0.48, "unenhanced_sommerfeld_coefficient_mJ_per_K2_per_mol_of_atoms": 1.14, "density_g_per_cm3": 13.45, "volume_Å3_per_atom": 16.31, "magnetic_order": "none", "formation_energy_with_spin_orbit_eV_per_atom": -0.497, "band_gap_with_spin_orbit_eV": 0.0, "states_at_fermi_level_with_spin_orbit_per_eV_per_atom": 0.46, "dimensions_of_bonding": 3, "is_polar": true, "nearest_neighbours_Å": {"Ta–Rh": 2.63, "Ti–Au": 2.7}, "neighbours": {"Ti": "4 Au at 2.70 Å, 4 Ta at 2.88 Å, 2 Rh at 3.04 and 3.17 Å and 4 Ti at 3.24 Å", "Ta": "4 Rh at 2.63 Å, 4 Ti at 2.88 Å, 2 Au at 3.04 and 3.17 Å and 4 Ta at 3.24 Å", "Rh": "4 Ta at 2.63 Å, 4 Au at 2.88 Å and 2 Ti at 3.04 and 3.17 Å", "Au": "4 Ti at 2.70 Å, 4 Rh at 2.88 Å, 2 Ta at 3.04 and 3.17 Å and 4 Au at 3.24 Å"}, "shortest_distances_of_other_pairs_Å": {"Rh–Rh": 3.24}, "lowest_mixture_of_other_formulas": [{"formula": "TiAu2", "space_group": "Cmcm", "share_of_atoms": 0.375, "formation_energy_eV_per_atom": -0.489, "structure_is_from": "our own calculations"}, {"formula": "Ta3Rh", "space_group": "Pm-3n", "share_of_atoms": 0.322, "formation_energy_eV_per_atom": -0.364, "structure_is_by_analogy": true}, {"formula": "Ti9Rh11", "space_group": "I4/m", "share_of_atoms": 0.278, "formation_energy_eV_per_atom": -0.842, "structure_is_from": "our own calculations"}, {"formula": "TaRh2", "space_group": "I4_1/amd", "share_of_atoms": 0.025, "formation_energy_eV_per_atom": -0.633, "structure_is_from": "our own calculations"}], "energy_above_that_mixture_meV_per_atom": 73}, "notes_on_the_results": {"notes": ["The formation energy is relative to ω-Ti (lower in r²SCAN than its usual form), bcc Ta, fcc Rh and fcc Au.", "No lower state came from starting with parallel or opposed spins."]}, "run_times": {"relaxation_and_ground_state": ["The learned potential PET-MAD, first guess at the structure, which DFT may not use (4 atoms): 11 s on 4 vCPUs (AMD EPYC).", "Our DFT code, r²SCAN single point, 10 runs: from 6 s (4 atoms, 128 k-points, spin-polarised) to 32 s (8 atoms, 256 k-points, spin-polarised, light settings) on 4 vCPUs, summing to 2.6 min.", "Our DFT code, r²SCAN relaxation (4 atoms, 576 k-points, 6 steps): 13 s on 4 vCPUs (AMD EPYC).", "Our DFT code, r²SCAN relaxation (4 atoms, 3,150 k-points, 6 steps): 20 s on 16 vCPUs (AMD EPYC).", "Our DFT code, r²SCAN single point with band energies (4 atoms, 648 k-points, bands at 306 k-points): 19 s on 4 vCPUs (Intel Xeon).", "Our DFT code, r²SCAN single point with density of states (4 atoms, 2,250 k-points): 15 s on 4 vCPUs (AMD EPYC).", "Our DFT code, r²SCAN+SOC single point with density of states (4 atoms, 2,250 k-points): 18 s on 16 vCPUs (AMD EPYC).", "Together these used 25 vCPU-minutes."]}}